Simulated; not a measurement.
{"formula": "K3AuSe2", "space_group": "R-3c", "property": "lattice thermal conductivity", "of": {"temperature_K": 600}, "method": {"name": "the phonons' Boltzmann equation with three-phonon, four-phonon and isotope scattering, and wave-like tunnelling between branches, on forces from r²SCAN+rVV10", "program": "The DFT code, phono3py 4.13 and FourPhonon 1.3, with our own scripts for the force constants", "known_error": "In our tests near 300 K, some in PBEsol, crystals that were too anharmonic for this method or had imaginary modes came out at 0.3 to 4 times the measured value."}, "notes": ["Wavevectors q are in the reciprocal axes of the conventional cell.", "The values leave out spin–orbit coupling.", "The remaining notes are on the crystal's structure and ground state.", "The gap in r²SCAN+rVV10 is typically 20 to 30% too narrow, by our tests.", "With spin–orbit coupling a gap in r²SCAN+rVV10 is usually too narrow, so it needn't be nearer the real one than the gap without."], "caution": "Some of these results are doubtful; see the notes after them.", "structure": {"cell": {"a": 8.836, "c": 18.083}, "sites": [["K", "18e", 0.2908, 0, 0.25], ["Au", "6b", 0, 0, 0], ["Se", "12c", 0, 0, 0.1344]], "relaxed_in": "r²SCAN+rVV10", "starting_structure": "a measured one from the Crystallography Open Database"}, "values": {"conductivity_W_per_m_K": null}, "ground_state": {"method": "r²SCAN+rVV10", "program": "dft", "energy_above_hull_meV_per_atom": 0, "magnetic_order": "none"}, "notes_on_the_results": {"notes": ["The conductivity isn't settled, since in displacements as large as thermal motion's at 600 K the cubic forces are 39.4% of the harmonic ones, and we trust force constants of the lattice at rest only up to 30%. The fitted force constants give no imaginary phonon.", "Its phonons' widths are on average 8.1% of their frequencies, where we trust this perturbation theory only up to 8%. The solution itself came to 0.66 W/(m K), as a mean over directions. That and the figures below may be far off, and count as no values. In our tests, crystals that were too anharmonic mostly came out at 0.4 to 0.9 times their measured conductivities, but CuI at 4 times. The force constants were fitted to the forces in 90 randomly displaced supercells, with Born charges found by perturbation theory with r²SCAN.", "By direction, the solution came to 0.59 W/(m K) in the plane of a and b, and 0.81 along c.", "The heat capacity is 1.21 MJ/(m³ K). In displacements as large as classical thermal motion's, the cubic forces are 39% of the harmonic ones. The strongest bonds set that figure, which says little of a loosely held atom. Over all the modes, most of which carry little heat, the phonons' widths are on average 8.1% of their frequencies. Four-phonon collisions make 17% of the scattering of those that carry the heat.", "Half of the heat is carried by phonons below 23 cm⁻¹, and nine tenths below 65, in a spectrum that reaches 251 and whose widest gap runs from 169 to 207. Half is carried by free paths of over 13 nm, in modes that hold 0.99% of the heat capacity. Half is carried by phonons that are faster than 1.4 km/s, and half by those that live longer than 7.9 ps. These medians follow whichever modes still carry the heat, so more scattering can raise them.", "By frequency, in steps of 10 cm⁻¹ from zero, the shares of the heat are 9, 29, 25, 16, 7, 3, 3, 1, 2 and 1%, with 4% above 100. By branch, counted from the lowest at each wavevector, the first 6 carry 26, 24, 27, 4, 2 and 2%, and the other 30 together 14%.", "These are the 8 modes with the largest shares of the heat on this mesh of 729 wavevectors, each with its number of equivalent wavevectors, its frequency, speed and lifetime, and their joint share: branch 3 at q = (1/9, 0, 0), ×6, 13 cm⁻¹, 2.7 km/s, 36 ps, 6.3%; branch 1 at q = (1/9, 0, 0), ×6, 7 cm⁻¹, 1.4 km/s, 120 ps, 5.6%; branch 3 at q = (0, 0, 1/3), ×2, 19 cm⁻¹, 3.0 km/s, 25 ps, 2.7%; branch 2 at q = (1/9, 1/9, 1/3), ×12, 16 cm⁻¹, 1.5 km/s, 25 ps, 2.4%; branch 2 at q = (1/9, 0, 1/3), ×6, 12 cm⁻¹, 1.6 km/s, 35 ps, 2.3%; branch 2 at q = (0, 1/9, 1/3), ×6, 12 cm⁻¹, 1.5 km/s, 36 ps, 2.2%; branch 3 at q = (0, 1/9, 1/3), ×6, 23 cm⁻¹, 2.8 km/s, 10 ps, 2.1%; branch 3 at q = (1/9, 1/9, 0), ×6, 23 cm⁻¹, 2.5 km/s, 16 ps, 2.1%. The modes nearest Γ also stand for the longer waves that the mesh misses, so their shares, and those of the lowest frequencies, depend on the mesh. The four-phonon rates are sampled at random, so the lifetime and share of a mode that is scattered mostly that way can be far off.", "It would be 17% higher without four-phonon scattering, the same with one isotope of each element, and the same by relaxation times. Tunnelling between modes gives 21% of it, or 0.14 W/(m K), which is left out of the shares of the heat above. Our own correction for the longest sound waves, which phono3py's mesh samples poorly, gives 10% of the conductivity. In grains of 100 nm, whose walls scatter every phonon, it is 0.56 W/(m K), or 85% as much. That includes 0.14 W/(m K) of tunnelling, which was calculated again with the walls' scattering added to the modes' widths. Of the heat in those grains, tunnelling aside, half is carried below 29 cm⁻¹ and nine tenths below 73, and the lowest three branches carry 72%. With tunnelling, the conductivity within such a grain is 0.48 W/(m K) along a, 0.48 along b and 0.72 along c. Tunnelling isn't calculated again for the mean values without four-phonon scattering and with one isotope of each element, but is held at 0.14 W/(m K).", "By the fitted force constants, the lowest optical mode at Γ is 48 cm⁻¹, moving the atoms mostly perpendicular to c, with 82% of its kinetic energy on Au and 12% on Se; and the lowest mode of the waves that double the cell, at q = (0, 1/2, 1), is 30 cm⁻¹, moving the atoms mostly perpendicular to c, with 57% of its kinetic energy on Au, 27% on Se and 16% on K. Under 40 cm⁻¹ the fit can be off by tens of cm⁻¹, and can hide a weak instability. A mode can be low because its atoms are heavy, so these shares needn't show which atom is held most loosely.", "At 600 K its phonons are strongly damped. Heat then also shifts their frequencies, which is left out, and can change the value by a third or more.", "A separate calculation of its harmonic spectrum, by frozen waves, found no imaginary mode at its own wavevectors."]}, "run_times": {"this_property": ["Drawing of randomly displaced supercells: 1 s on 4 vCPUs (AMD EPYC).", "r²SCAN+rVV10 single point, 94 runs: from 6 s (36 atoms, 4 k-points) to 39 s (60 atoms, 12 k-points) on 16 vCPUs (AMD EPYC), summing to 26 min.", "r²SCAN DFPT permittivity and Born charges with their ground state (12 atoms, 50 k-points, further k-points of its own for the field's response): 28 s on 16 vCPUs (AMD EPYC).", "phono3py and FourPhonon, phonon Boltzmann transport with three-phonon scattering and randomly sampled four-phonon processes, after a fit of force constants to given forces (12 atoms, 729 three-phonon q-points): 2.8 min on 16 vCPUs (AMD EPYC).", "Together these used 7.9 vCPU-hours."]}}